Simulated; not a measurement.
{"formula": "LaHfAs2", "space_group": "R-3m", "property": "plasma frequency and Fermi velocity", "method": {"name": "r²SCAN", "program": "The DFT code and BoltzTraP2 26.3.1", "known_error": "In our tests on 28 metals, its plasma frequencies missed the measured ones by 13% in the median and were mostly too high, most of all in the magnets Fe and FeSn, at 1.7 and 2.6 times the measured."}, "notes": ["BoltzTraP2 interpolated the bands from 213 irreducible k-points. The sums over the Fermi surface are at 300 K, without spin–orbit coupling. The plasma frequency is Drude's, unscreened. All electrons are taken to have one mean free path λ, which isn't calculated. Correlations that make electrons heavier are left out."], "values": {"plasma_frequency_eV": 4.44, "rms_fermi_velocity_1e5_m_per_s": 6.74, "resistivity_times_mean_free_path_1e-16_ohm_m2": 17.5, "lowest_plasma_frequency_eV": 4.35, "highest_plasma_frequency_eV": 4.49, "resistivity_times_mean_free_path_along_best_axis_1e-16_ohm_m2": 17.2, "resistivity_times_mean_free_path_along_worst_axis_1e-16_ohm_m2": 18.1}, "structure": {"cell": {"a": 4.041, "c": 20.308}, "sites": [["La", "3a", 0, 0, 0], ["Hf", "3b", 0, 0, 0.5], ["As", "6c", 0, 0, 0.2388]], "relaxed_in": "r²SCAN", "starting_structure": "a calculated one from the Alexandria database"}, "ground_state": {"method": "r²SCAN", "program": "dft", "energy_above_hull_meV_per_atom": 20, "magnetic_order": "none"}, "notes_on_the_results": {"notes": ["The plasma frequency is 4.49 eV in the ab plane and 4.35 along c, with a root mean square of 4.44. On their own k-mesh, these sums have 0.40 states per eV and atom at the Fermi level.", "The resistivity times λ is 17.2 × 10⁻¹⁶ Ω m² in the ab plane and 18.1 along c, with a harmonic mean of 17.5."]}, "run_times": {"this_property": ["r²SCAN single point with band energies, 3 runs (4 atoms, 500 k-points): from 14 s (bands at 98 k-points) to 22 s (bands at 320 k-points) on 4 vCPUs (Intel Xeon), summing to 52 s.", "BoltzTraP2, band interpolation and Boltzmann transport, 2 runs (4 atoms, 3 bands): 6 s (98 irreducible k-points) and 7 s (213 irreducible k-points) on 4 vCPUs (AMD EPYC).", "Together these used 4.3 vCPU-minutes."]}}